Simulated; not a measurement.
{"formula": "SrAg2Zn2", "space_group": "I4/mmm", "property": "relaxed structure and formation energy", "method": {"name": "r²SCAN", "program": "dft", "known_error": "On alloys and other crystals with few anions or none in our tests, it missed measured formation enthalpies by 0.05 eV per atom and volumes by 1.5% on average. Its competing phases and elements may have used any of our builds. Put on one zero, their energies agreed within 0.13 meV per atom in nine of ten, but about one magnetic run in fifty ended in another state."}, "notes": ["The hull is built from a list of measured and predicted phases of these elements, in the same method. Most of those were relaxed by a learned potential and then loosely by DFT, which in a few left the potential's cell as it was.", "In our tests the cohesive energies of 22 transition metals missed by 0.4 eV per atom on average, and a compound carries its elements' errors in proportion.", "The states at the Fermi level are averaged over about 0.1 eV.", "The formation energy is relative to fcc Sr (ferromagnetic in r²SCAN, unlike the real metal; the moments lower that metal by about 8 meV per Sr atom), fcc Ag and hcp Zn."], "structure": {"cell": {"a": 4.684, "c": 9.855}, "sites": [["Sr", "2a", 0, 0, 0], ["Ag", "4d", 0, 0.5, 0.25], ["Zn", "4e", 0, 0, 0.3728]], "relaxed_in": "r²SCAN", "before_relaxation": {"source": "a calculated one from the Open Quantum Materials Database", "space_group": "I4/mmm", "cell": {"a": 4.453, "c": 11.083}, "sites": [["Sr", "2a", 0, 0, 0], ["Ag", "4d", 0, 0.5, 0.25], ["Zn", "4e", 0, 0, 0.3851]]}}, "values": {"formation_energy_eV_per_atom": -0.21, "energy_above_hull_meV_per_atom": 36, "cohesive_energy_eV_per_atom": 2.31, "band_gap_eV": 0.0, "states_at_fermi_level_per_eV_per_atom": 0.45, "unenhanced_sommerfeld_coefficient_mJ_per_K2_per_mol_of_atoms": 1.05, "density_g_per_cm3": 6.67, "volume_Å3_per_atom": 21.62, "magnetic_order": "none", "dimensions_of_bonding": 3, "is_polar": false, "nearest_neighbours_Å": {"Zn–Zn": 2.51, "Ag–Zn": 2.64, "Sr–Ag": 3.4}, "neighbours": {"Sr": "8 Ag at 3.40 Å and 10 Zn (8 at 3.54 and 2 at 3.67 Å)", "Ag": "4 Zn at 2.64 Å, 4 Ag at 3.31 Å and 4 Sr at 3.40 Å", "Zn": "1 Zn at 2.51 Å, 4 Ag at 2.64 Å and 5 Sr (4 at 3.54 and 1 at 3.67 Å)"}, "lowest_mixture_of_other_formulas": [{"formula": "SrAg2", "space_group": "Imma", "share_of_atoms": 0.371, "formation_energy_eV_per_atom": -0.287, "structure_is_from": "the Materials Project"}, {"formula": "Sr4Zn51", "space_group": "R-3", "share_of_atoms": 0.349, "formation_energy_eV_per_atom": -0.219, "structure_is_from": "the Materials Project"}, {"formula": "Sr2Ag6Zn3", "space_group": "R-3c", "share_of_atoms": 0.279, "formation_energy_eV_per_atom": -0.226, "structure_is_by_analogy": true}], "energy_above_that_mixture_meV_per_atom": 36}, "notes_on_the_results": {"notes": ["DFT reaches this structure both by itself and after a learned potential has taken the relaxation's first steps. No distortion of lower symmetry was looked for, except any that an order of spins or orbitals brings, so the crystal may be unstable against one.", "Another structure of this formula, one from Alexandria in space group P4/nmm, lies 6 meV per atom above the crystal.", "No lower state came from starting with parallel spins."]}, "run_times": {"relaxation_and_ground_state": ["The learned potential PET-MAD, first guess at the structure, which DFT may not use (5 atoms): 13 s on 4 vCPUs (Intel Xeon).", "r²SCAN single point, 6 runs (5 atoms): from 5 s (288 k-points, light settings) to 10 s (864 k-points) on 4 vCPUs, summing to 42 s.", "r²SCAN relaxation, 4 runs (5 atoms): from 7 s (147 k-points, 6 steps) to 15 s (400 k-points, 8 steps) on 4 vCPUs, summing to 43 s.", "r²SCAN single point with band energies (5 atoms, 400 k-points, bands at 199 k-points): 18 s on 4 vCPUs (AMD EPYC).", "Together these used 7.7 vCPU-minutes."]}}